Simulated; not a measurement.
{"formula": "Y2O2(O2)", "space_group": "C2/m", "property": "refractive index and optical absorption", "method": {"name": "r²SCAN by independent particles, moved to HSE06's gap, without excitons, local fields, phonons or spin–orbit coupling", "program": "dft", "known_error": "In our tests on 54 crystals with direct gaps over 1.2 eV, it missed the refractive index measured below the gap by 3% on average, while Abbe numbers were about a quarter too high, and absorption near the edge was often only half the measured."}, "notes": ["Local fields, which are strong in a molecule or a molecular ion, would lower the index most along its bonds, and can halve the birefringence.", "Coordinates of k are in the reciprocal axes of the conventional cell.", "The remaining notes are on the crystal's structure and ground state.", "The gap in r²SCAN is typically 20 to 30% too narrow, by our tests."], "structure": {"cell": {"a": 6.699, "b": 3.751, "c": 6.188, "beta": 96.78}, "sites": [["Y", "4i", 0.1875, 0, 0.2294], ["O", "4i", 0.1476, 0, 0.8546], ["O", "4i", 0.4104, 0, 0.5589]], "relaxed_in": "r²SCAN", "starting_structure": "a calculated one from the Open Quantum Materials Database"}, "values": {"refractive_index_at_long_wavelengths": 1.9, "electronic_permittivity": 3.63, "refractive_index_at_589_nm": 1.93, "refractive_index_at_589_nm_by_polarisation": {"along b": 1.88, "at 35° from c": 1.88, "at 28° from a": 2.03}, "birefringence_at_long_wavelengths": 0.139, "birefringence_at_589_nm": 0.148, "abbe_number": 48, "onset_of_direct_absorption_at_1_per_μm_eV": 5.93, "onset_above_band_gap_eV": 0.19, "onset_of_direct_absorption_at_10_per_μm_eV": 6.1, "direct_absorption_at_589_nm_per_μm": 0, "efficiency_of_an_ideal_solar_cell_0.5_μm_thick_by_direct_absorption_percent": 0.0}, "ground_state": {"method": "r²SCAN", "program": "dft", "energy_above_hull_meV_per_atom": 1, "magnetic_order": "none"}, "notes_on_the_results": {"notes": ["Every transition is moved up by 1.31 eV, which makes the least direct gap 5.91 eV, as in HSE06. The band gap in HSE06 is 5.74 eV, and without phonons nothing is absorbed between the two.", "The transition across r²SCAN's least direct gap, at a point near k = (0.94, 0, 0.24), is weak: its Kane energy 2|p|²/m is 0.08 eV, as a mean over polarisations. The first transition at that point whose mean Kane energy is 1 eV or more lies 1.67 eV higher.", "Some polarisation reaches 1 per μm at 5.91 eV, and at 6.06 eV all of them do, a spread of 0.15 eV.", "Up to 13 eV, the mean ε₂, smoothed, has peaks of 5.1 at 9.7 eV and 9.4 at 11.9 eV.", "The onsets share the error of HSE06's gap. In our tests on crystals other than halides to which it gave 4 to 6 eV, HSE06 missed 14 measured band gaps by 0.4 eV on average, nearly always too narrow, and 28 edges of absorption by as much, either way."]}, "run_times": {"this_property": ["HSE06 single point with band energies (6 atoms, 75 k-points, bands at 10 k-points): 22 s on 16 vCPUs (AMD EPYC).", "r²SCAN single point with independent-particle optics, 2 runs (6 atoms, 240 k-points): 9 s (1 k-point for the optics, 22 empty bands) and 43 s (28 empty bands) on 4 vCPUs.", "Together these used 9.3 vCPU-minutes."]}}